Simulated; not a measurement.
{"formula": "Co3Sn2", "space_group": "Pnma", "property": "magnetocrystalline anisotropy and orbital moments", "method": {"name": "r²SCAN with spin–orbit coupling, in the projected form, by second variation, summed by tetrahedra, without the spins' canting", "program": "dft", "known_error": "On 20 ferromagnetic metals in our tests, given their measured structures and orders, it had the measured easy direction for 16 and the anisotropy constant within a factor of two for 10, but another order can reverse its sign. r²SCAN has no unique form for spins that can tilt. On 60 random magnets with small cells, in the DFT code but with smearing, older PAW data and coarser k-meshes, the spin–orbit part in its multicollinear form, which we trust less, differed from the projected form's by a median of 21%, and had the other sign for 6."}, "notes": ["The anisotropy field is 2K/M, the magnetic hardness is √(K/μ₀M²), and the bound on the energy product is for a coercivity as large as that field.", "The anisotropy is for 0 K, and includes the dipolar energy. We haven't tested the orbital moments against measurements.", "An element's sites are numbered as they come in the structure.", "The remaining notes are on the crystal's structure and ground state.", "r²SCAN puts the magnetic metals Cr, Fe and Co too low in energy beside many of their compounds, so one that has been made can seem unstable, most of all where that element is among its competing phases. r²SCAN puts grey tin, the reference for Sn, about 0.1 eV per atom too far below white tin, the metal (against the real difference in Mehl et al., arXiv:2010.07168). So a metal's formation energy can be about 0.1 eV too high for each Sn atom, as our fit to measured intermetallics also finds, with a wide scatter. That changes its energy above the hull only where elemental Sn is a competing phase.", "r²SCAN can give a metal moments that are too large, or that the real one lacks, and can choose the wrong order."], "caution": "The crystal's structure or ground state is in some doubt; see the notes after the results.", "structure": {"cell": {"a": 7.164, "b": 5.124, "c": 8.342}, "sites": [["Co", "4c", 0.0877, 0.25, 0.1212], ["Co", "8d", 0.2237, 0.5099, 0.8788], ["Sn", "4c", 0.3944, 0.25, 0.651], ["Sn", "4c", 0.4434, 0.25, 0.0968]], "relaxed_in": "r²SCAN", "starting_structure": "a calculated one from the Materials Project"}, "values": {"anisotropy_constant_MJ_per_m3": 0.48, "anisotropy_energy_meV_per_magnetic_atom": 0.077, "easy_axis": "c", "hard_axis": "a", "direction_is_clear_of_the_k_point_error": true, "anisotropy_field_T": 1.9, "magnetic_hardness_parameter": 1.21, "bound_on_the_energy_product_kJ_per_m3": 82, "spin_magnetisation_T": 0.64, "orbital_moments_μB": {"spins along c": {"Co1": 0.063, "Co2": 0.083}, "spins along b": {"Co1": 0.071, "Co2": 0.073}}}, "ground_state": {"method": "r²SCAN", "program": "dft", "energy_above_hull_meV_per_atom": 96, "magnetic_order": "ferromagnetic", "kind_of_order_is_decided_in_this_method": false}, "notes_on_the_results": {"notes": ["Spin–orbit coupling is added to the collinear state by second variation. In r²SCAN the spin moments within atomic spheres are Co1 1.33, Co2 1.64, Sn1 −0.06 μB.", "The easiest direction is c. Spins along b cost 0.077 meV per magnetic atom more, and along a, the hardest, 0.119. The barrier between the first two is K = 0.48 MJ/m³, to within about 0.02 from the k-points and how they are summed.", "In meV per magnetic atom, the energy along b less that along c is made of +0.086 from spin–orbit coupling in second variation with smearing, +0.000 from removing the smearing and −0.009 from the dipolar fields between the atoms (without a sample's shape). Half the change in each element's spin–orbit energy is Co +0.096, Sn −0.012. That splits what two elements cause together equally between them, and would add up to the first part if second order were exact.", "Orbital moments are means over a site's atoms, projected on orthogonalised (Löwdin) atomic orbitals, in second variation, and positive where parallel to the atom's spin.", "The dipolar part is summed over the spin density of the run without spin–orbit coupling. It leaves out each atom's field on itself, taking an atom to be all the points that lie nearest to it.", "In its projected form, r²SCAN sees the spin density only along the direction that is being tested, so a tilt of the spins away from that direction has no exchange field. Symmetry lets the spins cant when they lie along some of these directions. The projected form leaves out the energy of that canting, which can exceed the whole anisotropy, and reverse its sign.", "The finest k-mesh has 1,440 points. The directions' energies are summed on it by tetrahedra, which have no smearing but converge more slowly with the k-mesh. The density, the spin and orbital moments and the elements' shares have a Gaussian smearing of 0.1 eV. The PAW data and the cutoff, of 561 eV, are the defaults of the DFT code.", "The remaining notes are on the crystal's structure and ground state.", "The magnetic order is undecided, since the lowest states are too close to rank with confidence."]}, "run_times": {"this_property": ["r²SCAN single point (20 atoms, 180 k-points, spin-polarised): 75 s on 16 vCPUs (Intel Xeon).", "NumPy and SciPy, dipolar sum over the spin density: 16 s on 16 vCPUs (Intel Xeon).", "r²SCAN single point with force-theorem magnetic anisotropy, continued from the converged state (20 atoms, 180 k-points, 1,440-point k-mesh for the non-self-consistent bands, spin-polarised): 9.7 min on 16 vCPUs (Intel Xeon).", "Together these used 3.0 vCPU-hours."]}}